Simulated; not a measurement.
{"material": "amorphous Si₈₀Ge₁₂P₈ oxide", "nominal_atomic_percent": {"Ge": 3.95, "O": 67.11, "P": 2.63, "Si": 26.32}, "how_its_cells_were_made": "The learned potential PET-MAD-S 1.6 cooled 6 melts of about 99 atoms (starting temperature 4400 to 4500 K) at 97 to 99 K/ps, with its pressure corrected to DFT's, to 45% of their starting temperature, and then to 300 K in a few ps. VASP, in r²SCAN+rVV10 without spin, then relaxed each glass's atoms and volume at 0 K. Springs kept the hot anions from pairing. So fast a quench leaves more disorder than a real glass has, and the composition may really crystallise or unmix.", "cell": "Number 3 of 6. One cell's values scatter about the glass's.", "atoms_in_the_cell": {"Ge": 5, "O": 67, "P": 2, "Si": 26}, "structure": {"method": "A learned potential's quench, last relaxed in r²SCAN+rVV10 by our DFT code.", "cubic_cell_side_angstrom": 11.294, "positions_angstrom": {"Ge": [[0.27, 7.45, 4.13], [8.89, 8.04, 9.96], [10.09, 5.74, 9.73], [3.36, 6.94, 11.02], [9.86, 0.49, 9.13]], "O": [[6.5, 4.93, 5.03], [9.83, 0.76, 4.85], [1.97, 2.1, 6.93], [7.4, 8.54, 9.16], [2.82, 1.04, 1.59], [3.58, 6.12, 9.48], [8.94, 4.62, 8.98], [11.16, 2.16, 0.53], [9.85, 0.04, 1.39], [4.49, 3.81, 2.31], [9.38, 9.48, 10.85], [1.27, 9.23, 7.96], [7.26, 3.85, 7.21], [0.28, 5.3, 6.68], [1.12, 8.17, 5.47], [2.58, 0.13, 8.23], [6.79, 6.08, 8.75], [8.73, 9.03, 2.06], [10.73, 3.29, 4.96], [3.87, 4.88, 4.63], [0.03, 9.21, 1.33], [5.51, 10.22, 9.71], [10.02, 8.32, 4.0], [9.97, 2.14, 9.63], [1.33, 7.51, 2.79], [6.3, 3.81, 9.57], [5.8, 9.52, 5.86], [0.17, 11.0, 9.58], [8.2, 10.44, 6.22], [10.9, 4.45, 10.66], [4.54, 8.21, 11.03], [2.39, 6.71, 7.32], [0.58, 1.4, 2.75], [7.2, 7.53, 6.64], [4.33, 11.25, 3.38], [8.15, 0.06, 9.48], [4.96, 7.84, 8.07], [8.16, 2.85, 4.93], [3.93, 0.6, 5.92], [9.2, 6.66, 11.03], [8.58, 6.55, 2.81], [9.97, 0.72, 7.42], [4.56, 10.62, 0.77], [6.29, 0.22, 7.63], [5.86, 1.38, 9.98], [10.58, 9.79, 6.23], [1.87, 7.71, 0.23], [3.58, 5.66, 0.83], [2.73, 9.95, 10.2], [11.23, 5.77, 4.23], [5.24, 7.17, 4.9], [3.92, 2.66, 8.67], [1.3, 2.63, 9.57], [2.52, 2.73, 3.73], [6.38, 0.52, 4.97], [9.09, 5.16, 5.77], [2.52, 9.7, 2.05], [2.09, 3.47, 1.31], [7.52, 8.45, 4.13], [4.27, 3.25, 11.1], [1.6, 10.83, 5.88], [2.21, 4.39, 7.88], [9.84, 7.29, 8.7], [4.97, 2.46, 4.43], [4.7, 5.54, 6.97], [0.65, 6.01, 9.03], [9.49, 2.27, 2.75]], "P": [[8.7, 7.94, 3.21], [1.33, 5.64, 7.75]], "Si": [[6.53, 0.12, 9.23], [9.83, 9.75, 1.08], [6.66, 10.85, 6.22], [3.55, 10.95, 1.98], [4.85, 0.87, 4.61], [3.94, 6.57, 7.97], [1.93, 2.17, 2.32], [7.37, 4.58, 8.65], [5.09, 2.78, 9.81], [3.95, 3.51, 3.79], [7.75, 4.2, 5.72], [2.53, 0.59, 6.67], [3.59, 4.06, 1.0], [11.18, 2.9, 10.4], [1.48, 8.56, 1.57], [4.32, 9.79, 10.69], [10.54, 1.44, 1.82], [9.57, 2.28, 4.37], [6.6, 7.54, 8.16], [0.84, 9.47, 6.4], [10.63, 4.85, 5.4], [2.34, 2.83, 8.34], [5.09, 5.62, 5.39], [1.63, 10.4, 9.06], [9.65, 11.09, 6.14], [6.46, 8.15, 5.34]]}}, "density": {"method": "The volume that VASP's r²SCAN+rVV10 gave after the learned potential's quench.", "known_error": "It was 4% from the measured density (root mean square) in 45 oxide glasses and dense films.", "g_per_cm3": 2.57}, "thermal_conductivity": {"method": "Calculated by the harmonic theory of Allen and Feldman, in r²SCAN+rVV10 without spin, by our plane-wave PAW DFT code. That relaxed the cell's atoms again at its volume, to 0.003 eV/Å, and found its force constants by perturbation theory, at 500 eV and Γ. They were interpolated to 4×4×4 wavevectors, with the long-ranged forces of the Born charges. A mode's diffusivity sums its couplings to the others by the heat flux, and we gave that sum's delta function a Gaussian's standard deviation of 1.5 meV, which is four spacings of the lower half of the modes. The modes have Bose–Einstein statistics, and the structure is frozen at every temperature. Anharmonicity, the long free paths of sound waves, any electrons' heat and a film's interfaces are left out.", "known_error": "It usually reads low, and it failed its check on films. For about 55 bulk oxide glasses at room temperature, it gave a median 0.8 of the measured value, and 0.65 to 1.1 for eight in ten. About a quarter of those were measured as diffusivities, which we multiplied by our own heat capacities. For 19 oxide and nitride films the median was 0.8 too, but that range was 0.5 to 1.6, and it predicted the changes between one laboratory's films no better than assuming none. In–Zn and In–Ga–Zn oxides read 0.45 to 0.75, and no oxide of Hf or Zr could be checked. Other temperatures are nearly unchecked, and the cold values can be much lower still, as Si₃N₄'s was at 100 K.", "at_300_k_w_per_m_k": 0.812, "along_x_y_and_z_at_300_k_w_per_m_k": [0.787, 0.816, 0.831], "by_temperature_w_per_m_k": {"100 K": 0.434, "150 K": 0.584, "200 K": 0.685, "250 K": 0.757, "300 K": 0.812, "400 K": 0.888, "500 K": 0.937, "600 K": 0.969}}, "dielectric_response": {"method": "Perturbation theory in r²SCAN+rVV10 by our DFT code, on a shifted 2×2×2 mesh, with the ions' part from the harmonic modes at Γ. One soft mode can dominate that part in a cell.", "known_error": "These weren't themselves checked against measurements. In 356 oxide cells both constants were a median 2% above those of a method in VASP, whose static constant erred by about 25% against measured oxides. That one was 1.6 to 1.8 times too high for five of nine films with much La or Zr, and only 0.4 to 0.6 of the four highest measured constants, those of Nb₂O₅, SrTa₂O₆, LaLuO₃ and a bismuth borate.", "electronic_dielectric_constant": 2.29, "static_dielectric_constant": 4.31, "mean_born_charges_e": {"Ge": 3.19, "O": -1.61, "P": 3.52, "Si": 3.27}}, "run_times": ["r²SCAN+rVV10 relaxation, perturbation theory with a field and Allen–Feldman sums in our DFT code (100 atoms): 546 s on 16 vCPUs (AMD EPYC)."]}